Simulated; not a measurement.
{"formula": "C8H7NO2", "space_group": "P2_1", "property": "effective masses", "method": {"name": "r²SCAN+rVV10 without spin–orbit coupling or phonons, as the bare bands' conductivity masses, averaged over each edge's carriers at 300 K", "program": "The DFT code and BoltzTraP2 26.3.1"}, "notes": ["A carrier's mass is the harmonic mean over directions.", "The distance to the next band is the least at one k-point, among the states within 0.1 eV of the edge.", "Coordinates of k are in the reciprocal axes of the conventional cell.", "The remaining notes are on the crystal's structure and ground state.", "In a crystal of molecules, the gap in r²SCAN+rVV10 was typically 35 to 45% narrower than by G₀W₀ in our tests."], "caution": "The crystal's structure or ground state is in some doubt; see the notes after the results.", "values": {"electron_mass_mₑ": 10, "electron_masses_by_direction_mₑ": {"along b": 4.8, "at 27° from a": 22, "at 15° from [101]": 27}, "electron_density_of_states_mass_mₑ": 12, "effective_density_of_conduction_states_at_300_K_per_cm3": 1e+21, "conduction_bottom_at": "near k = (0.49, 0.33, −0.53)", "distance_to_the_next_conduction_band_eV": 0.0, "hole_mass_mₑ": 5.0, "hole_masses_by_direction_mₑ": {"at 4° from a": 2.3, "at 4° from the normal to the ab plane": 10, "along b": 14}, "hole_density_of_states_mass_mₑ": 4.6, "effective_density_of_valence_states_at_300_K_per_cm3": 2.5e+20, "valence_top_at": "zone-boundary point k = (0.5, 0, 0)", "distance_to_the_next_valence_band_eV": 0.0}, "structure": {"cell": {"a": 3.824, "b": 7.029, "c": 12.23, "beta": 95.45}, "sites": [["C", "2a", 0.0445, 0, 0.1627], ["C", "2a", 0.021, 0.2605, 0.2928], ["C", "2a", 0.1299, 0.6379, 0.6365], ["C", "2a", 0.1116, 0.1907, 0.1918], ["C", "2a", 0.1069, 0.3808, 0.7663], ["C", "2a", 0.1948, 0.4474, 0.6646], ["C", "2a", 0.3609, 0.3231, 0.5897], ["C", "2a", 0.3958, 0.4796, 0.131], ["H", "2a", 0.1192, 0.9489, 0.0845], ["H", "2a", 0.0664, 0.4074, 0.3169], ["H", "2a", 0.2021, 0.6889, 0.558], ["H", "2a", 0.161, 0.2344, 0.7891], ["H", "2a", 0.3245, 0.2354, 0.0451], ["H", "2a", 0.3598, 0.5447, 0.2108], ["H", "2a", 0.4167, 0.3912, 0.5115], ["O", "2a", 0.4505, 0.0623, 0.9389], ["O", "2a", 0.5622, 0.6562, 0.3915], ["N", "2a", 0.2689, 0.3016, 0.1158]], "relaxed_in": "r²SCAN+rVV10", "starting_structure": "a measured one from the Crystallography Open Database"}, "ground_state": {"method": "r²SCAN+rVV10", "program": "dft", "energy_above_hull_meV_per_atom": 213, "magnetic_order": "none"}, "notes_on_the_results": {"notes": ["The interpolation failed our checks on a uniform k-mesh of 162 points, so these masses are from one of 480, with any finer points near the band edges.", "The remaining notes are on the crystal's structure and ground state.", "The crystal's relaxation moved far from the starting structure.", "Its volume ends 8% smaller and its cell's a ends 13% shorter than in the measured structure from which it began. The calculation leaves out thermal and zero-point expansion."], "on_the_method": {"known_error": "We have no test on crystals of molecules or on bands as narrow as its electrons' and holes', whose masses depend strongly on the functional, and whose real carriers often hop as small polarons."}}, "run_times": {"this_property": ["r²SCAN+rVV10 single point with band energies, 13 runs (36 atoms, 36 k-points): from 6 s (bands at 1 k-point) to 57 s (bands at 738 k-points) on 16 vCPUs, summing to 6.5 min.", "BoltzTraP2, band interpolation and Boltzmann transport (36 atoms, 5 bands, 530 irreducible k-points): 8 s on 4 vCPUs (AMD EPYC).", "BoltzTraP2, band interpolation and Boltzmann transport (36 atoms, 5 bands, 2,306 irreducible k-points): 2.1 min on 32 vCPUs (AMD EPYC).", "Together these used 2.9 vCPU-hours."]}}